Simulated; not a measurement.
{"material": "amorphous SiO₂/largely crystalline HfO₂ with an oxide layer of 50% Be and 50% Ge", "family": "dipole layers between amorphous silica and largely crystalline hafnia", "design": {"dopant": "Be", "codopant": "Ge", "share": 50}, "added_cations_1e14_per_cm2": {"Be": 3.63, "Ge": 3.63}, "method": "Learned potentials made this structure. NEP89 quenched the two films, and PET-MAD relaxed them, and then, with every mass set to 25 u, melted the middle of the stack at 5000 K, held it at 3200 K for 4.5 ps, cooled it to 1400 K in 9 ps and then to 100 K, and relaxed it. r²SCAN at 500 eV (PAW, Γ point, dipole correction) then relaxed it for up to 12 steps, towards 0.12 eV/Å. Atoms tagged 0 stayed where the potentials put them, and those tagged 2 moved as one body. The undoped stacks' and crystalline oxides' values were calculated beforehand in the DFT code, with the same PAW files. A threshold shift is the vacuum step of a blank, which is the same stack with a layer of HfO₂, less this stack's.", "check_against_measurements": "This method missed its check: for six elements, differences between mean shifts were 0.32 V off, where 0.25 was allowed and predicting no change gives 0.44. That supports a large change's direction, and not its size. The other quantities are unchecked. No measured shift was compared for Be. No measured shift was compared for Ge.", "limits": "There is no silicon channel, gate metal or fixed charge, and the layer was put at the interface by hand. The potentials have no explicit long-range electrostatics. PET-MAD's energies favour large dipoles more than r²SCAN's do, so it probably exaggerates differences between layers. The slab's free faces can set its gap. The melt's height is fixed by an assumed volume for each oxide, which the added thickness mostly repeats.", "note": "This is one small glass. Its step scatters from glass to glass by 0.6 to 1.2 V, depending on the layer, so only the mean of many is a prediction. A state's shares are as the DFT code divides it among the atoms, and another division would give other shares.", "zero_of_the_shifts": "The blank only adds HfO₂ to HfO₂, which should shift nothing, yet its vacuum step lies 0.26 ± 0.05 V from that of the stack with no layer, for an unknown cause. So the zero of these shifts is unsure by about that much, and those from the blank were mostly more negative than the measured ones.", "threshold_shift_of_all_cells_V": {"mean": 0.158, "standard_error": 0.072, "cells": 126, "mean_from_the_stack_with_no_layer": 0.423}, "r2SCAN": {"vacuum_step_hafnia_less_silica_eV": -1.177, "slab_gap_eV": 4.164, "highest_filled_state_shares": {"O": 0.95, "Si": 0.02, "Hf": 0.0, "Be": 0.02, "Ge": 0.0}, "lowest_empty_state_shares": {"O": 0.54, "Si": 0.01, "Hf": 0.24, "Be": 0.01, "Ge": 0.21}, "threshold_shift_V": -0.112, "largest_force_left_eV_per_angstrom": 0.097, "dopants": {"Be": {"effective_coordination_number": 3.13, "oxygen_bond_angstrom": 1.565, "share_of_its_oxygens_on_Si": 0.46, "share_of_its_oxygens_on_Hf": 0.62}, "Ge": {"effective_coordination_number": 4.37, "oxygen_bond_angstrom": 1.795, "share_of_its_oxygens_on_Si": 0.06, "share_of_its_oxygens_on_Hf": 0.81}}, "Si_O_Si_bridges": 43, "oxygens_on_one_Si": 10, "O_O_bonds": 0}, "structure_from_the_learned_potentials": {"cell_angstrom": [10.5, 10.5, 28.0], "elements": "O O O Si O Si Si Si Si O O O Si O O Si O O Si O Si O O Si O Si O Si O Si O O O O O Si O O Si O Si O O O O O O Si O O O O O O O Si O Si Si Si Si O Si O O O O O Si O O O O Hf O Hf Hf O O O O O O O O O Hf Hf O O O Hf O Hf O O O O Hf O Hf O O O Hf O Hf Hf O O O O Hf Hf Hf O Hf Hf O Hf O O O Hf Hf Hf O O O Hf O Hf O O O O O O O O Hf O O O Be Be O O O Be O O Ge O O Ge O Ge Be O Ge O O O", "tags": "10100111100101111100001100001000111111010101001000010001111010110101010022122122122221112121112222212211211121221221111211112212122111212111122211111111111111111111", "positions_angstrom": [[2.861, 5.342, 10.089], [8.64, 5.703, 7.343], [2.315, 9.831, 8.839], [5.654, 4.928, 6.533], [6.681, 10.021, 8.642], [6.063, 0.976, 8.909], [3.333, 8.671, 13.961], [1.856, 9.114, 11.624], [1.649, 4.83, 9.062], [6.353, 4.644, 7.979], [8.553, 8.902, 7.224], [1.333, 5.785, 12.411], [1.719, 0.686, 8.324], [7.082, 1.15, 12.222], [6.774, 6.306, 11.286], [10.268, 0.54, 10.376], [4.849, 0.61, 9.916], [9.356, 1.692, 11.084], [2.967, 1.622, 5.755], [2.766, 3.223, 5.444], [8.082, 9.222, 8.722], [2.188, 3.916, 7.812], [7.843, 7.972, 9.708], [2.009, 4.755, 11.398], [8.873, 7.211, 5.196], [7.969, 4.474, 8.19], [9.904, 9.843, 5.184], [2.728, 4.519, 6.397], [9.032, 5.67, 12.241], [0.227, 0.651, 5.725], [0.451, 7.987, 6.565], [4.494, 1.259, 5.261], [7.499, 3.624, 11.661], [9.249, 10.145, 9.457], [8.422, 4.781, 9.691], [2.801, 8.342, 9.141], [0.964, 1.35, 9.593], [5.991, 9.058, 11.312], [8.563, 2.838, 5.802], [2.824, 3.771, 12.385], [8.208, 5.837, 5.772], [7.097, 1.953, 9.682], [2.876, 1.287, 7.349], [3.905, 2.487, 14.351], [8.455, 3.114, 7.416], [5.592, 3.574, 5.668], [1.886, 8.508, 13.131], [9.53, 8.482, 6.011], [0.432, 0.506, 7.34], [6.58, 5.996, 5.725], [1.726, 0.815, 5.062], [1.874, 7.971, 10.441], [4.114, 5.325, 6.659], [0.811, 6.047, 8.351], [7.326, 1.817, 5.386], [7.149, 7.93, 11.186], [5.797, 0.784, 14.853], [3.448, 3.928, 13.887], [4.657, 9.636, 10.61], [1.43, 6.865, 7.099], [7.798, 2.13, 11.121], [1.761, 5.754, 5.948], [7.928, 5.119, 11.204], [0.885, 4.103, 10.328], [8.563, 4.352, 5.116], [3.323, 9.863, 11.513], [5.712, 1.647, 7.5], [4.349, 8.443, 9.547], [5.797, 2.002, 5.929], [8.127, 8.314, 12.423], [2.737, 7.598, 7.73], [9.898, 2.016, 5.421], [8.208, 2.995, 21.124], [9.682, 9.994, 22.509], [4.435, 8.199, 18.802], [9.684, 2.994, 22.509], [1.844, 8.244, 21.406], [3.887, 2.436, 17.262], [0.478, 4.742, 22.876], [2.958, 6.494, 21.121], [4.454, 7.77, 13.255], [5.679, 6.496, 20.927], [8.537, 1.245, 22.937], [3.285, 4.744, 22.935], [8.206, 6.497, 21.125], [1.35, 4.714, 19.207], [5.361, 2.853, 18.734], [2.892, 8.49, 17.4], [0.477, 8.244, 22.879], [9.554, 1.107, 18.538], [5.678, 9.994, 20.928], [5.533, 9.933, 18.874], [4.051, 4.399, 19.125], [1.393, 6.434, 15.35], [0.431, 2.993, 20.921], [5.726, 1.244, 22.884], [2.96, 2.994, 21.12], [8.537, 8.246, 22.938], [4.432, 2.993, 22.511], [4.303, 1.138, 19.276], [7.095, 1.245, 21.413], [3.284, 1.245, 22.934], [8.031, 4.788, 16.18], [6.847, 3.278, 14.185], [7.096, 4.745, 21.411], [0.864, 5.301, 16.887], [5.023, 6.193, 18.69], [0.549, 6.605, 18.526], [0.428, 9.993, 20.922], [6.714, 4.642, 19.108], [0.429, 6.494, 20.922], [8.538, 4.747, 22.936], [7.958, 8.019, 17.611], [7.093, 8.245, 21.414], [1.847, 4.742, 21.406], [1.691, 8.283, 19.226], [2.816, 4.304, 17.31], [0.294, 10.063, 18.844], [2.994, 7.842, 15.373], [4.428, 9.994, 22.512], [2.531, 4.663, 15.085], [8.268, 0.938, 15.006], [3.176, 6.381, 17.655], [8.363, 7.261, 14.051], [1.846, 1.244, 21.405], [9.682, 6.494, 22.508], [8.904, 3.413, 18.425], [5.726, 4.743, 22.881], [8.433, 8.254, 15.683], [4.429, 6.493, 22.511], [5.681, 2.993, 20.927], [6.23, 4.71, 15.334], [1.492, 2.716, 17.273], [4.678, 5.019, 13.813], [3.284, 8.244, 22.933], [6.956, 8.464, 19.339], [0.477, 1.245, 22.876], [6.923, 1.328, 19.346], [0.972, 7.74, 16.837], [1.655, 1.281, 19.33], [0.325, 2.888, 18.802], [2.956, 9.994, 21.121], [8.206, 9.995, 21.125], [5.725, 8.244, 22.886], [8.14, 1.913, 18.453], [5.153, 6.49, 13.532], [4.131, 10.188, 17.295], [10.238, 6.488, 14.244], [9.037, 6.225, 18.308], [10.416, 5.886, 12.795], [9.658, 8.529, 18.565], [6.907, 9.885, 17.254], [6.985, 0.754, 16.212], [6.586, 6.414, 14.256], [6.896, 2.218, 17.17], [2.966, 1.06, 17.919], [3.549, 10.198, 14.311], [7.078, 1.632, 13.864], [4.212, 1.015, 14.513], [0.558, 10.079, 11.437], [8.036, 4.859, 17.897], [4.977, 4.562, 16.859], [1.715, 10.301, 17.379], [6.504, 6.628, 17.393]]}, "structure_after_r2SCAN": {"cell_angstrom": [10.5, 10.5, 28.0], "elements": "O O O Si O Si Si Si Si O O O Si O O Si O O Si O Si O O Si O Si O Si O Si O O O O O Si O O Si O Si O O O O O O Si O O O O O O O Si O Si Si Si Si O Si O O O O O Si O O O O Hf O Hf Hf O O O O O O O O O Hf Hf O O O Hf O Hf O O O O Hf O Hf O O O Hf O Hf Hf O O O O Hf Hf Hf O Hf Hf O Hf O O O Hf Hf Hf O O O Hf O Hf O O O O O O O O Hf O O O Be Be O O O Be O O Ge O O Ge O Ge Be O Ge O O O", "tags": "10100111100101111100001100001000111111010101001000010001111010110101010022122122122221112121112222212211211121221221111211112212122111212111122211111111111111111111", "positions_angstrom": [[2.816, 5.256, 10.152], [8.64, 5.703, 7.343], [2.316, 9.834, 8.839], [5.654, 4.928, 6.533], [6.681, 10.021, 8.642], [6.042, 0.964, 8.922], [3.096, 8.216, 14.039], [1.826, 9.04, 11.621], [1.625, 4.814, 9.068], [6.353, 4.644, 7.979], [8.553, 8.902, 7.224], [1.287, 5.479, 12.533], [1.719, 0.686, 8.324], [7.092, 0.99, 12.239], [6.736, 6.224, 11.234], [10.261, 0.524, 10.385], [4.838, 0.567, 9.943], [9.338, 1.655, 11.119], [2.967, 1.622, 5.755], [2.766, 3.223, 5.444], [8.082, 9.222, 8.722], [2.188, 3.916, 7.812], [7.831, 7.989, 9.741], [1.957, 4.559, 11.402], [8.873, 7.211, 5.196], [7.969, 4.474, 8.19], [9.904, 9.843, 5.184], [2.728, 4.519, 6.397], [8.992, 5.572, 12.199], [0.227, 0.651, 5.725], [0.451, 7.987, 6.565], [4.494, 1.259, 5.261], [7.436, 3.549, 11.712], [9.251, 10.143, 9.448], [8.406, 4.695, 9.7], [2.793, 8.344, 9.132], [0.956, 1.337, 9.598], [5.93, 8.965, 11.375], [8.563, 2.838, 5.802], [2.763, 3.466, 12.276], [8.208, 5.837, 5.772], [7.072, 1.913, 9.731], [2.876, 1.287, 7.349], [3.786, 1.954, 14.131], [8.455, 3.114, 7.416], [5.592, 3.574, 5.668], [1.762, 8.292, 13.048], [9.53, 8.482, 6.011], [0.432, 0.506, 7.34], [6.58, 5.996, 5.725], [1.726, 0.815, 5.062], [1.85, 7.936, 10.398], [4.114, 5.325, 6.659], [0.811, 6.047, 8.351], [7.326, 1.817, 5.386], [7.107, 7.857, 11.202], [5.651, 0.276, 14.801], [3.362, 3.44, 13.802], [4.635, 9.594, 10.641], [1.43, 6.865, 7.099], [7.762, 2.047, 11.187], [1.761, 5.754, 5.948], [7.867, 5.022, 11.191], [0.817, 4.046, 10.279], [8.563, 4.352, 5.116], [3.305, 9.777, 11.564], [5.712, 1.647, 7.5], [4.337, 8.431, 9.544], [5.797, 2.002, 5.929], [8.032, 8.157, 12.504], [2.737, 7.598, 7.73], [9.898, 2.016, 5.421], [7.91, 2.183, 21.152], [9.383, 9.182, 22.536], [4.167, 7.39, 18.823], [9.385, 2.182, 22.537], [1.546, 7.432, 21.433], [3.785, 1.625, 17.15], [0.179, 3.93, 22.904], [2.659, 5.682, 21.149], [4.276, 7.357, 13.361], [5.38, 5.684, 20.955], [8.238, 0.433, 22.965], [2.987, 3.932, 22.963], [7.908, 5.685, 21.153], [1.053, 3.908, 19.272], [5.136, 2.04, 18.722], [2.625, 7.717, 17.45], [0.178, 7.433, 22.907], [9.31, 0.294, 18.548], [5.379, 9.182, 20.956], [5.251, 9.152, 18.88], [3.818, 3.608, 19.04], [1.191, 5.708, 15.417], [0.132, 2.181, 20.949], [5.427, 0.432, 22.912], [2.661, 2.182, 21.148], [8.238, 7.434, 22.965], [4.133, 2.181, 22.539], [4.008, 0.397, 19.259], [6.796, 0.433, 21.44], [2.986, 0.433, 22.962], [7.875, 4.005, 16.249], [6.638, 2.854, 14.271], [6.798, 3.933, 21.439], [0.681, 4.469, 16.911], [4.802, 5.419, 18.61], [0.272, 5.782, 18.581], [0.13, 9.181, 20.95], [6.466, 3.88, 19.077], [0.13, 5.683, 20.95], [8.239, 3.935, 22.964], [7.712, 7.275, 17.62], [6.794, 7.434, 21.442], [1.548, 3.93, 21.433], [1.426, 7.466, 19.266], [2.682, 3.513, 17.198], [0.038, 9.255, 18.866], [2.627, 7.266, 15.341], [4.13, 9.182, 22.54], [2.366, 3.974, 15.042], [8.1, 0.372, 15.032], [2.984, 5.606, 17.539], [8.243, 6.918, 14.006], [1.547, 0.433, 21.433], [9.384, 5.683, 22.536], [8.703, 2.595, 18.545], [5.428, 3.932, 22.909], [8.262, 7.702, 15.752], [4.131, 5.681, 22.539], [5.382, 2.181, 20.955], [6.099, 4.348, 15.418], [1.429, 1.834, 17.366], [4.527, 4.609, 13.878], [2.986, 7.432, 22.961], [6.656, 7.639, 19.318], [0.178, 0.433, 22.904], [6.657, 0.499, 19.377], [0.708, 6.93, 16.925], [1.365, 0.457, 19.382], [0.131, 2.086, 18.854], [2.658, 9.182, 21.149], [7.907, 9.183, 21.152], [5.426, 7.432, 22.914], [7.902, 1.081, 18.495], [5.018, 6.086, 13.591], [3.858, 9.39, 17.344], [10.068, 6.022, 14.329], [8.767, 5.444, 18.344], [10.35, 5.619, 12.843], [9.378, 7.727, 18.632], [6.628, 9.157, 17.234], [6.792, 0.044, 16.193], [6.507, 5.998, 14.204], [6.737, 1.453, 17.244], [2.692, 0.338, 17.856], [3.353, 9.701, 14.536], [6.962, 1.231, 13.939], [4.062, 0.514, 14.516], [0.557, 10.044, 11.428], [7.866, 4.005, 17.954], [4.763, 3.858, 16.784], [1.452, 9.512, 17.409], [6.222, 5.904, 17.214]]}, "run_times": ["melt and quench of 2 cells with the learned potential PET-MAD, 64 runs (164 atoms): 3,076 to 6,267 s each on 4 vCPUs (AMD EPYC).", "r²SCAN relaxation, 128 runs (164 atoms): 103 to 547 s each on 16 vCPUs (AMD EPYC, Intel Xeon).", "HSE06 single point, 4 runs (164 atoms): 415 to 1,285 s each on 16 vCPUs (AMD EPYC, Intel Xeon)."]}